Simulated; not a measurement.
{"formula": "Li4Ba3Bi4", "space_group": "Immm", "property": "surface energy and work function", "of": {"face": "(0 1 1)", "termination": "LiBa, with Bi at 0.43 Å beneath it as cut"}, "method": {"name": "r²SCAN+rVV10 on a slab", "program": "dft", "known_error": "In our r²SCAN tests, work functions were 0.2 eV too low on average and up to 0.7 (37 faces of 16 crystals), and five elements' mean surface energies within 21% of measurement; compounds' are untested."}, "notes": ["The surface stress is rough: in our test on one face of a metal, it went from 0.8 to 1.9 N/m with the mesh and the thickness.", "The cut breaks 12.8 Ba–Bi (3.68 to 4.13 Å), 8.5 Li–Ba (3.57 Å), 6.4 Ba–Ba (4.39 to 4.47 Å), 4.3 Li–Bi (3.03 Å) and 2.1 Bi–Bi (3.01 Å) bonds per nm², for the two new faces together.", "The slab is bare and stoichiometric. A learned potential (PET-OMat) chose its cut and starting positions, from which r²SCAN+rVV10 relaxed it. A reconstruction may have been missed, and no other thickness was tried.", "The values leave out spin–orbit coupling."], "structure": {"cell": {"a": 5.087, "b": 7.79, "c": 16.713}, "sites": [["Li", "8l", 0, 0.3075, 0.3248], ["Ba", "2a", 0, 0, 0], ["Ba", "4j", 0.5, 0, 0.3688], ["Bi", "4h", 0, 0.1929, 0.5], ["Bi", "4i", 0, 0, 0.2137]], "relaxed_in": "r²SCAN+rVV10", "starting_structure": "a calculated one from the Materials Project", "slab": {"atoms": 22, "thickness_A": 14.1, "surface_cell": {"a": 5.09, "b": 9.56, "gamma": 74.6}}}, "values": {"surface_energy_J_per_m2": 0.65, "work_function_eV": 3.47, "tensile_surface_stress_averaged_over_directions_N_per_m": 0.5, "outer_atoms_move_out_from_slab_middle_A": {"Li": -0.26, "Ba": -0.01}}, "ground_state": {"method": "r²SCAN+rVV10", "program": "dft", "energy_above_hull_meV_per_atom": 0, "magnetic_order": "none"}, "run_times": {"this_property": ["The learned potential PET-OMat, first guess at the structure, which DFT may not use (11 atoms): 8 s on 4 vCPUs (Intel Xeon).", "The learned potential PET-OMat, screening and relaxations of candidate slabs, 3 runs (at most 112 atoms): from 36 s (1 face) to 3.2 min (13 faces) on 16 vCPUs, summing to 4.6 min.", "r²SCAN+rVV10 relaxation in a fixed cell (44 atoms, 16 k-points, cell with vacuum, 6 steps): 63 s on 16 vCPUs (AMD EPYC).", "r²SCAN+rVV10 single point (44 atoms, 30 k-points, cell with vacuum): 1.8 min on 16 vCPUs (Intel Xeon).", "r²SCAN+rVV10 single point, 2 runs (11 atoms, 660 k-points): 65 s to 2.9 min each on 4 vCPUs.", "r²SCAN+rVV10 relaxation in a fixed cell (55 atoms, 15 k-points, cell with vacuum, 7 steps): 62 s on 16 vCPUs (AMD EPYC).", "r²SCAN+rVV10 relaxation in a fixed cell (22 atoms, 32 k-points, cell with vacuum, 5 steps): 4 s on one H100 GPU.", "r²SCAN+rVV10 single point, 2 runs: 43 s (55 atoms, 28 k-points, cell with vacuum) and 58 s (11 atoms, 728 k-points) on 16 vCPUs (AMD EPYC).", "r²SCAN+rVV10 single point (22 atoms, 66 k-points, cell with vacuum): 4 s on one H100 GPU.", "Together these used 3.0 vCPU-hours and 8 s of an H100.", "These runs were for 3 cuts of its faces together."]}}